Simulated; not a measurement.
{"formula": "PrCr2Al20", "space_group": "Fd-3m", "property": "plasma frequency and Fermi velocity", "method": {"name": "r²SCAN", "program": "Our DFT code and BoltzTraP2 26.3.1", "known_error": "In our tests on 28 metals, its plasma frequencies missed the measured ones by 13% in the median and were mostly too high, most of all in the magnets Fe and FeSn, at 1.7 and 2.6 times the measured."}, "notes": ["BoltzTraP2 interpolated the bands from 9880 irreducible k-points. The sums over the Fermi surface are at 300 K, without spin–orbit coupling. The plasma frequency is Drude's, unscreened. All electrons are taken to have one mean free path λ, which isn't calculated. Correlations that make electrons heavier are left out.", "These are the figures of the magnetic order that is given, and can change much with that order.", "The remaining notes are on the crystal's structure and ground state.", "Pr is calculated as trivalent, with its 4f electrons held in the core, so their moment and levels are left out. Its PAW file is pslibrary's, regenerated with an added f projector that was set by agreement with VASP.", "r²SCAN puts the magnetic metals Cr, Fe and Co too low in energy beside many of their compounds, so one that has been made can seem unstable, most of all where that element is among its competing phases.", "r²SCAN can give a metal moments that are too large, or that the real one lacks, and can choose the wrong order."], "values": {"plasma_frequency_eV": 3.06, "rms_fermi_velocity_1e5_m_per_s": 3.88, "resistivity_times_mean_free_path_1e-16_ohm_m2": 23.0, "spin_polarisation_of_current_percent": -10}, "structure": {"origin_choice": 2, "cell": {"a": 14.418}, "sites": [["Pr", "8a", 0.125, 0.125, 0.125], ["Cr", "16d", 0.5, 0.5, 0.5], ["Al", "16c", 0, 0, 0], ["Al", "48f", 0.489, 0.125, 0.125], ["Al", "96g", 0.0579, 0.0579, 0.3276]], "relaxed_in": "r²SCAN", "starting_structure": "a measured one from the Crystallography Open Database"}, "ground_state": {"method": "r²SCAN", "program": "our DFT code", "energy_above_hull_meV_per_atom": 13, "magnetic_order_without_4f_moments": "ferromagnetic"}, "notes_on_the_results": {"notes": ["The mean plasma frequency is 2.05 eV for the majority spin and 2.27 eV for the minority spin, which add in squares. In these sums the two spins have 0.19 and 0.19 states per eV and atom, with root-mean-square velocities of 3.68 and 4.07 × 10⁵ m/s. With one relaxation time, the current's spin polarisation is 10%, in favour of the minority spin."]}, "run_times": {"this_property": ["Our DFT code, r²SCAN single point with band energies, 59 runs (46 atoms, 5×5×5 k-mesh, spin-polarised): from 22 s (bands at 10 k-points) to 4.0 min (bands at 341 k-points) on 16 vCPUs (AMD EPYC), summing to 2.3 h.", "BoltzTraP2, band interpolation and Boltzmann transport, 7 runs (46 atoms): from 3 s (25 bands, 10 irreducible k-points) to 42 s (26 bands, 1,330 irreducible k-points) on 4 vCPUs (AMD EPYC), summing to 87 s.", "BoltzTraP2, band interpolation and Boltzmann transport, 2 runs (46 atoms, 26 bands): 3.8 min (3,654 irreducible k-points) and 22 min (9,880 irreducible k-points) on 32 vCPUs.", "Together these used 51 vCPU-hours."]}}